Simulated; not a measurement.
{"property": "migration barrier, by several methods", "host": "ZnS", "host_structure": "zinc-blende", "defect": "interstitial O", "charge": -2, "unpaired_electrons": 0, "definition": "The highest point of the lowest path that was found on which the guest can travel without end in at least one direction, counted from the defect's lowest form (a form is a relaxed local minimum), at a fixed charge and spin. As for diffusion in equilibrium, the path needn't pass through that form, though a guest that starts there has to get out of it first. The guest may take a host atom's site while that atom stays beside it (within 3.3 Å for the lowest form, unless the path has a lower one, and about 4.7 Å on the way, or 0.3 Å more in the larger cell). It leaves out the energy to form the defect, and any trapping at others. That path is r²SCAN's, for travel in all three dimensions. A rough first look in r²SCAN tried the charges +2, 0 and −2, and set aside +2, for which it had no lowest form that held its carriers. This one was taken as the lowest of the rest over part of the gap. It needn't be the stable one at a given Fermi level.", "in_every_method": "The structures are r²SCAN's, in fixed supercells on the host's r²SCAN lattice, and the other methods' values are at those. A method shares the doubts of those that it builds on. There is no zero-point, thermal or spin–orbit term, and the two functionals have no added dispersion term. The values are for supercells with no spin polarisation, and a state with opposite moments on two parts of the defect can be lower. A charged cell has a uniform background, and no correction, which would nearly cancel in a barrier.", "check_against_measurements": "Only the two functionals were set against measurements of anything like this defect. The search can miss a lower form or path, which no later method would mend, and a measured barrier can include trapping or be along a harder direction.", "methods": [{"method": "r²SCAN", "program": "dft", "how": "Plane-wave PAW DFT, on the host's r²SCAN lattice, with the supercell fixed and all atoms free. Forms were relaxed from many starts and joined by climbing-image elastic bands, in r²SCAN at 420 eV, in 64 sites with 2×2×2 k-points. The search then went on from its low forms and hops in 216 sites with one mean-value k-point. In all it took 43 relaxations and 18 bands in r²SCAN. r²SCAN's barrier is from single points on the deciding structures, at 520 eV with 2×2×2 k-points. Those runs were made earlier, and aren't among the times below.", "known_error": "It missed 10 loosely measured barriers of interstitials, most in nitrides, by 0.43 eV on average (at worst 1.15 too low).", "barrier_eV": 1.76}, {"method": "HSE06", "program": "dft", "how": "r²SCAN's value, plus the change from r²SCAN to HSE06 in self-consistent single points, in 64 sites at 520 eV with 2×2×2 k-points.", "known_error": "With its own structures it did about as well as r²SCAN on those.", "barrier_eV": 1.74}, {"method": "RPA+ on r²SCAN's orbitals", "program": "dft", "how": "r²SCAN's value, plus the change from r²SCAN to exact exchange with random-phase correlation and a local short-range correction, evaluated once on r²SCAN's orbitals. That is for the whole cell of 64 sites at 500 eV, without the cores' correlation, at the one k-point (½, ½, 0).", "known_error": "It wasn't checked on this sort of defect, and was no nearer than r²SCAN to other guests' measured barriers. Another k-point moved its change by up to 0.24 eV in a test with a small gap, and by 0.03 or less in four others.", "barrier_eV": 1.65, "each_run_with_its_scf": ["15.2 minutes on 32 vCPUs, with 18 GiB", "14.7 minutes on 32 vCPUs, with 18 GiB"]}, {"method": "RPA+ on HSE06's orbitals", "program": "dft", "how": "HSE06's value, plus the change from HSE06 to exact exchange with random-phase correlation and a local short-range correction, evaluated once on HSE06's orbitals. That is for the whole cell of 64 sites at 500 eV, without the cores' correlation, at the one k-point (½, ½, 0).", "known_error": "It wasn't checked on this sort of defect, and was no nearer than r²SCAN to other guests' measured barriers. Other k-points moved its change by up to 0.05 eV in five hops in Si and Ge.", "barrier_eV": 1.67, "each_run_with_its_scf": ["17.8 minutes on 32 vCPUs, with 23 GiB", "17.7 minutes on 32 vCPUs, with 24 GiB"]}, {"method": "CCSD(T) embedded in RPA+", "program": "dft", "how": "The value in RPA+ on HSE06's orbitals, plus the change when coupled cluster with singles, doubles and perturbative triples replaces it for 66 electrons on and around 1 O, 5 Zn and 1 S, in the same cell and at the same k-point. It keeps about 8 to 11 virtual natural orbitals for each occupied one, with an MP2 correction for more. The rest of the crystal stays in RPA+.", "known_error": "It wasn't checked on this sort of defect, and was no nearer than r²SCAN to other guests' measured barriers. A larger region or more virtual orbitals moved it by up to 0.03 eV in five simple closed-shell hops.", "barrier_eV": 1.67, "each_run_with_its_scf_and_rpa": ["50.2 minutes on 32 vCPUs, with 42 GiB", "52.8 minutes on 32 vCPUs, with 42 GiB"]}], "warnings_in_those_runs": {"correlation_precision": "With these settings, the correlated method runs partly below double precision."}, "structures": {"about": "r²SCAN's places in the smaller cell, in Å, of the atoms near the change, at the minimum and then at the saddle, where like atoms are paired by nearness. The saddle needn't lie beside the minimum, so the arrows needn't show a single hop, and an atom's periodic image may be nearer to the guest than the place that is shown. A star marks CCSD(T)'s region.", "unit_cell_ang": [[5.389, 0.0, 0.0], [0.0, 5.389, 0.0], [0.0, 0.0, 5.389]], "supercell_ang": [[0.0, -10.778, 0.0], [-10.778, 0.0, 0.0], [0.0, 0.0, -10.778]], "atoms": ["O* 0.00 0.00 0.00 → 0.98 -0.99 1.46", "Zn* -1.15 -1.14 1.14 → -0.99 -1.21 1.43", "Zn* 1.14 1.14 1.15 → 1.20 0.98 1.43", "Zn* 1.13 -1.15 -1.14 → 1.34 -1.36 -1.09", "Zn* -1.15 1.14 -1.14 → -1.35 1.34 -1.35", "Zn* 1.36 -1.37 4.10 → 1.20 -1.21 3.52", "S* -0.01 0.00 2.90 → -0.43 0.42 3.11", "S 2.90 -0.01 0.00 → 2.89 0.07 -0.12", "S -0.01 -2.91 0.00 → -0.08 -2.90 -0.12", "S 2.69 -2.71 2.69 → 2.77 -2.79 2.66", "S -0.01 2.90 -0.01 → 0.02 2.62 0.03", "S -2.91 0.00 0.00 → -2.63 -0.03 0.03", "S -0.01 0.00 -2.91 → 0.03 -0.04 -2.65", "Zn 4.10 -1.37 1.36 → 4.02 -1.36 1.30", "Zn 1.35 -4.11 1.36 → 1.34 -4.03 1.30"]}, "run_times": ["r²SCAN single point, in the DFT code, 2 runs (65 atoms): 21 to 23 s each on 16 vCPUs (AMD EPYC).", "HSE06 single point, in the DFT code, 2 runs (65 atoms): 138 to 139 s each on 16 vCPUs (AMD EPYC).", "RPA+ single point on r²SCAN's orbitals, in the DFT code, 2 runs (65 atoms): 882 to 917 s each on 32 vCPUs (AMD EPYC).", "RPA+ single point on HSE06's orbitals, in the DFT code, 2 runs (65 atoms): 1,062 to 1,067 s each on 32 vCPUs (AMD EPYC).", "CCSD(T) within RPA+ single point on HSE06's orbitals, in the DFT code, 2 runs (65 atoms): 3,014 to 3,168 s each on 32 vCPUs (AMD EPYC)."]}